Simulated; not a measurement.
{"subject": "A step of wet etching: the Si–N bond of SiF₃–N(CH₃)SiH₃, attacked in water by water, helped by H₃PO₄, with 3 further water molecules", "context": "The cluster is a free molecule that stands for one site of SiCN, with no lattice to hold it. The etchant is met in hot phosphoric acid. Clusters and etchants are crossed systematically, so this needn't be a workable etch, and one step's rate isn't a film's etch rate.", "cluster_smiles": "C[N:2]([SiH3])[Si:1](F)(F)F", "etchant_smiles": "[OH2:3].OP(O)(O)=O", "numbered_atoms": "1 is the centre, 2 leaves it, and 3 or an atom like it attacks. Protons on N, O, S and halogens are free to move, so the names are of the starting forms.", "total_charge": 0, "method": {"search": "A learned potential (OrbMol-v2), with a correction for the solvent that we fitted to DFT, searched at random for the complexes, intermediates and saddles, with protons passing directly or by way of the other molecules. It kept only paths on which the named etchant breaks the named bond, though a water may bind the centre too, and which leave the cluster's other bonds whole. So an attack by another of the molecules, on another bond or on a capping group may be faster. Most of that search ran on a quicker network that we taught to copy the potential, which then refined the lowest. All structures are closed shells, so no path by way of radicals, or of the solid's own electrons and holes, was searched.", "structures_and_vibrations": "B3LYP-D4 in PySCF, in a C-PCM continuum of water with SMD's radii (but at least 2 Å for metals), then converged the lowest candidates, followed each saddle downhill to both its ends by relaxations in short steps, and gave the vibrations, by differences of its forces. Its basis is def2-SVP on H to F, and def2-TZVP on heavier atoms without the main groups' f functions, with diffuse functions on N, chalcogens and halogens. Every structure, vibration and energy here is from DFT or beyond. ", "energies": "Final energies are single points by PySCF, in the def2-TZVPD basis with density fitting, in SMD's continuum of water at 25 °C, with SMD18's radii for Br and I and at least 2 Å for each metal. Elements past Kr have def2's scalar-relativistic core potentials, and there is no other relativity, no spin–orbit coupling and no counterpoise correction. The second continuum is C-PCM, with 1.2 times the van der Waals radii (1.32 Å for H, and at least 2.4 Å for metals) and no surface tensions. The values in a vacuum are on the same structures. There most ions with two or more negative charges don't bind their last electrons, which only the basis holds in. CCSD(T) is a composite estimate of its basis limit in a vacuum, with ωB97M-V's solvation energy added: Hartree–Fock in quadruple zeta, MP2's correlation extrapolated from triple and quadruple zeta (both by PySCF), and Psi4's DLPNO-CCSD(T) less its local MP2 in triple zeta, with its normal cut-offs, but for a tight one on pairs and looser ones on triples. The bases are jun-cc-pV(n+d)Z for H, B to F and Al to Cl, cc-pwCVnZ for the d block, and aug-cc-pwCVnZ less its highest diffuse shell for the heavier p block, with core potentials from Cu on. The d block's outer cores and the heavier p block's d shells are correlated, and other cores are frozen. On 14 small reactions of ours, the local approximation was 0.014 eV (0.6% of their mean size) from canonical CCSD(T) on average, and at most 0.04 eV (3%), and bound every complex a little too weakly.", "charges_and_bond_orders": "Charges, Wiberg's bond orders (both in intrinsic atomic orbitals) and frontier levels are ωB97M-V's in SMD. Atoms are numbered by their lines in that point's own structure, and angles are in degrees.", "free_energies": "A free energy adds to each method's energy the zero-point and thermal terms of a rigid rotor and harmonic oscillator, with Grimme's free-rotor entropy for soft modes, at 1 mol/L. Each state is the lowest arrangement that was found for it, with no symmetry number or entropy of conformers, so values are for one bond. Changes of conformer and of hydrogen bonds, the moves of protons away from an intermediate's centre or within the reactants' and products' complexes, and a metal's uptake of water are all taken to be fast.", "barriers_and_rates": "The barrier is the largest rise in free energy along the path, from the separate reactants, their complex, or any intermediate that is reached before that rise's top. B3LYP-D4, with estimated thermal terms, judges which minima off the path are so reached. But where such a minimum seemed deep enough to raise the barrier, and its way in lay within about 30 kJ/mol of that top, ωB97M-V at 25 °C settles it for all methods. Every method's barrier is along the path that is lowest by ωB97M-V, which needn't be its own lowest. Rates are Eyring's, with no tunnelling or recrossing. The continuum is that of pure water at 25 °C at every temperature, which is a rough stand-in for a hot or concentrated bath, and its own entropy is counted in the energy. Bringing molecules together costs a gas's entropy here, so a barrier from the separate reactants probably grows too fast with temperature, by roughly 15 kJ/mol in 100 K, and these rates give no reliable activation energy."}, "known_errors": "These calculations missed their check against measurements, in every method. On 31 measured rates of molecules in water, ωB97M-V's barriers are 13 kJ/mol (17%) off on average, which is over a hundredfold in rate. It orders 49 of 53 clearly different pairs of molecules' rates rightly, but its differences are about as far off as the measured ones are large. Against 19 etch rates of Si, Ge and their compounds, each taken as one site's barrier, it's 27 kJ/mol (30%) off, and orders only 16 of 21 clear pairs rightly, so it doesn't predict selectivities. Its 22 activation energies are 30 kJ/mol (51%) too low on average. No molecule tested an oxidation, fluoride's attack on Si, or any bond of Si or Ge but Si–O, and nothing tested HfO₂, ZrO₂, a low-k film or any III–V compound but AlN. For Si–N bonds, ωB97M-V's barriers are 38 kJ/mol (40%) too low on average against six etch rates of silicon nitride, and they wrongly make it faster than silica in dilute HF. Water's own path also runs in such a bath, so a barrier above water's doesn't mean that this etchant slows the step. In our own tests, three new searches in place of the one, with an earlier and less thorough way of following them up, moved 102 barriers by 4 kJ/mol (6%) on average, 13 of them by over 10, and by at most 26. Converging and vibrating the structures again in a triple-zeta basis on every atom moved 21 smaller cases' barriers by 1.2 kJ/mol (1.4%) on average, and by at most 4. The forces leave out the grid's response. Adding it, on a finer grid, moved 34 structures' free energies by 0.3 kJ/mol on average (0.4% of a typical barrier), and by at most 3.", "separate_reactants": {"about": "The zero of every level is the cluster alone at 1 mol/L, and the etchant together with its waters at 1 mol/L, each in the continuum.", "cluster": {"centre": "Si4", "centre's_charge": 2.08, "centre's_neighbours": [{"atoms": "Si4–N2", "group": "N(C)(Si), which leaves", "length_ang": 1.668, "bond_order": 0.84, "charge": -1.05, "hydrogen_bonds_accepted": 0}, {"atoms": "Si4–F5", "group": "F", "length_ang": 1.59, "bond_order": 0.66, "charge": -0.57, "hydrogen_bonds_accepted": 0, "angle_from_the_leaving_atom": 112}, {"atoms": "Si4–F6", "group": "F", "length_ang": 1.596, "bond_order": 0.65, "charge": -0.57, "hydrogen_bonds_accepted": 0, "angle_from_the_leaving_atom": 114}, {"atoms": "Si4–F7", "group": "F", "length_ang": 1.596, "bond_order": 0.65, "charge": -0.57, "hydrogen_bonds_accepted": 0, "angle_from_the_leaving_atom": 114}], "highest_filled_eV": -10.039, "lowest_empty_eV": 0.793, "imaginary_modes_counted_as_real_per_cm": ["41i"]}, "etchant_with_its_waters": {"molecules": "H₃PO₄ + 4 H₂O", "highest_filled_eV": -11.133}}, "mechanism": "associative: the centre takes a new group, and the bond breaks afterwards", "lowest_path_found": [{"point": "the reactants' complex", "molecules": "Si₂CH₆NF₃ + H₃PO₄ + 4 H₂O", "free_energy_at_25_C_kJ_per_mol": {"ωB97M-V": 23.4, "PBE0-D3(BJ)": 27.0, "r²SCAN-D4": 21.9, "LC-ωPBE-D3(BJ)": 25.2, "ωB97M-V in C-PCM": 26.8}, "energy_without_thermal_terms_by_ωB97M-V_kJ_per_mol": -32.7, "centre": "Si4", "centre's_charge": 2.04, "centre's_neighbours": [{"atoms": "Si4–N2", "group": "N(C)(Si), which leaves", "length_ang": 1.67, "bond_order": 0.84, "charge": -1.04, "hydrogen_bonds_accepted": 0}, {"atoms": "Si4–F5", "group": "F", "length_ang": 1.601, "bond_order": 0.64, "charge": -0.56, "hydrogen_bonds_accepted": 0, "angle_from_the_leaving_atom": 117}, {"atoms": "Si4–F6", "group": "F", "length_ang": 1.589, "bond_order": 0.66, "charge": -0.56, "hydrogen_bonds_accepted": 0, "angle_from_the_leaving_atom": 115}, {"atoms": "Si4–F7", "group": "F", "length_ang": 1.606, "bond_order": 0.64, "charge": -0.58, "hydrogen_bonds_accepted": 0, "angle_from_the_leaving_atom": 110}]}, {"point": "saddle 1", "what": "Between the two ends of its descents, Si4–O13 forms.", "unstable_mode_per_cm": "118i", "that_mode_mostly_changes": ["Si4–O13"], "free_energy_at_25_C_kJ_per_mol": {"ωB97M-V": 30.4, "PBE0-D3(BJ)": 35.9, "r²SCAN-D4": 30.6, "LC-ωPBE-D3(BJ)": 32.9, "ωB97M-V in C-PCM": 36.8}, "energy_without_thermal_terms_by_ωB97M-V_kJ_per_mol": -31.9, "centre": "Si4", "centre's_charge": 2.0, "centre's_neighbours": [{"atoms": "Si4–N2", "group": "N(C)(Si), which leaves", "length_ang": 1.687, "bond_order": 0.82, "charge": -1.04, "hydrogen_bonds_accepted": 0}, {"atoms": "Si4–F5", "group": "F", "length_ang": 1.609, "bond_order": 0.62, "charge": -0.56, "hydrogen_bonds_accepted": 1, "angle_from_the_leaving_atom": 119}, {"atoms": "Si4–F6", "group": "F", "length_ang": 1.604, "bond_order": 0.64, "charge": -0.57, "hydrogen_bonds_accepted": 0, "angle_from_the_leaving_atom": 122}, {"atoms": "Si4–F7", "group": "F", "length_ang": 1.627, "bond_order": 0.6, "charge": -0.6, "hydrogen_bonds_accepted": 0, "angle_from_the_leaving_atom": 103}, {"atoms": "Si4–O13", "group": "O(P)", "length_ang": 2.35, "bond_order": 0.18, "charge": -0.98, "hydrogen_bonds_accepted": 1, "angle_from_the_leaving_atom": 81}]}, {"point": "intermediate 1", "what": "an adduct", "molecules": "Si₂CH₉PNO₄F₃ + 4 H₂O", "free_energy_at_25_C_kJ_per_mol": {"ωB97M-V": 13.0, "PBE0-D3(BJ)": 13.3, "r²SCAN-D4": 10.6, "LC-ωPBE-D3(BJ)": 8.4, "ωB97M-V in C-PCM": 22.5}, "energy_without_thermal_terms_by_ωB97M-V_kJ_per_mol": -46.5, "centre": "Si4", "centre's_charge": 1.95, "centre's_neighbours": [{"atoms": "Si4–N2", "group": "N(C)(Si), which leaves", "length_ang": 1.715, "bond_order": 0.79, "charge": -1.02, "hydrogen_bonds_accepted": 0}, {"atoms": "Si4–F5", "group": "F", "length_ang": 1.649, "bond_order": 0.58, "charge": -0.58, "hydrogen_bonds_accepted": 1, "angle_from_the_leaving_atom": 125}, {"atoms": "Si4–F6", "group": "F", "length_ang": 1.659, "bond_order": 0.56, "charge": -0.57, "hydrogen_bonds_accepted": 2, "angle_from_the_leaving_atom": 122}, {"atoms": "Si4–F7", "group": "F", "length_ang": 1.671, "bond_order": 0.55, "charge": -0.63, "hydrogen_bonds_accepted": 0, "angle_from_the_leaving_atom": 96}, {"atoms": "Si4–O13", "group": "O(P)", "length_ang": 1.82, "bond_order": 0.46, "charge": -0.96, "hydrogen_bonds_accepted": 0, "angle_from_the_leaving_atom": 89}]}, {"point": "saddle 2", "what": "Between the two ends of its descents, H30 moves from O15 to O8 and H33 moves from O8 to N2.", "unstable_mode_per_cm": "935i", "that_mode_mostly_changes": ["N2–H33", "O8–H33"], "free_energy_at_25_C_kJ_per_mol": {"ωB97M-V": 34.3, "PBE0-D3(BJ)": 31.5, "r²SCAN-D4": 23.1, "LC-ωPBE-D3(BJ)": 28.2, "ωB97M-V in C-PCM": 46.2}, "energy_without_thermal_terms_by_ωB97M-V_kJ_per_mol": -28.4, "centre": "Si4", "centre's_charge": 1.97, "centre's_neighbours": [{"atoms": "Si4–N2", "group": "N(C)(Si), which leaves", "length_ang": 1.789, "bond_order": 0.65, "charge": -0.94, "hydrogen_bonds_accepted": 1}, {"atoms": "Si4–F5", "group": "F", "length_ang": 1.626, "bond_order": 0.63, "charge": -0.58, "hydrogen_bonds_accepted": 0, "angle_from_the_leaving_atom": 121}, {"atoms": "Si4–F6", "group": "F", "length_ang": 1.679, "bond_order": 0.52, "charge": -0.6, "hydrogen_bonds_accepted": 1, "angle_from_the_leaving_atom": 94}, {"atoms": "Si4–F7", "group": "F", "length_ang": 1.731, "bond_order": 0.46, "charge": -0.6, "hydrogen_bonds_accepted": 2, "angle_from_the_leaving_atom": 89}, {"atoms": "Si4–O13", "group": "O(P)", "length_ang": 1.679, "bond_order": 0.64, "charge": -0.96, "hydrogen_bonds_accepted": 0, "angle_from_the_leaving_atom": 118}], "other_changing_bonds": [{"atoms": "N2–H33", "length_ang": 1.347, "bond_order": 0.37}, {"atoms": "O8–H30", "length_ang": 1.041, "bond_order": 0.63}, {"atoms": "O8–H33", "length_ang": 1.186, "bond_order": 0.46}, {"atoms": "O15–H30", "length_ang": 1.499, "bond_order": 0.21}]}, {"point": "intermediate 2", "what": "an adduct", "molecules": "Si₂CH₉PNO₄F₃ + 4 H₂O", "free_energy_at_25_C_kJ_per_mol": {"ωB97M-V": -18.4, "PBE0-D3(BJ)": -17.3, "r²SCAN-D4": -22.2, "LC-ωPBE-D3(BJ)": -22.9, "ωB97M-V in C-PCM": -14.8}, "energy_without_thermal_terms_by_ωB97M-V_kJ_per_mol": -91.1, "centre": "Si4", "centre's_charge": 2.0, "centre's_neighbours": [{"atoms": "Si4–N2", "group": "NH(C)(Si), which leaves", "length_ang": 1.935, "bond_order": 0.47, "charge": -0.8, "hydrogen_bonds_accepted": 0}, {"atoms": "Si4–F5", "group": "F", "length_ang": 1.621, "bond_order": 0.61, "charge": -0.58, "hydrogen_bonds_accepted": 0, "angle_from_the_leaving_atom": 90}, {"atoms": "Si4–F6", "group": "F", "length_ang": 1.678, "bond_order": 0.55, "charge": -0.6, "hydrogen_bonds_accepted": 1, "angle_from_the_leaving_atom": 179}, {"atoms": "Si4–F7", "group": "F", "length_ang": 1.621, "bond_order": 0.61, "charge": -0.58, "hydrogen_bonds_accepted": 0, "angle_from_the_leaving_atom": 89}, {"atoms": "Si4–O11", "group": "O(P)", "length_ang": 1.662, "bond_order": 0.64, "charge": -0.97, "hydrogen_bonds_accepted": 0, "angle_from_the_leaving_atom": 86}]}, {"point": "saddle 3", "what": "Between the two ends of its descents, Si4–O14 forms.", "unstable_mode_per_cm": "91i", "that_mode_mostly_changes": ["Si4–O14"], "free_energy_at_25_C_kJ_per_mol": {"ωB97M-V": -0.5, "PBE0-D3(BJ)": 6.7, "r²SCAN-D4": -1.3, "LC-ωPBE-D3(BJ)": -0.8, "ωB97M-V in C-PCM": 1.8}, "energy_without_thermal_terms_by_ωB97M-V_kJ_per_mol": -77.3, "centre": "Si4", "centre's_charge": 1.98, "centre's_neighbours": [{"atoms": "Si4–N2", "group": "NH(C)(Si), which leaves", "length_ang": 1.939, "bond_order": 0.48, "charge": -0.79, "hydrogen_bonds_accepted": 0}, {"atoms": "Si4–F5", "group": "F", "length_ang": 1.623, "bond_order": 0.6, "charge": -0.59, "hydrogen_bonds_accepted": 0, "angle_from_the_leaving_atom": 93}, {"atoms": "Si4–F6", "group": "F", "length_ang": 1.673, "bond_order": 0.55, "charge": -0.59, "hydrogen_bonds_accepted": 1, "angle_from_the_leaving_atom": 172}, {"atoms": "Si4–F7", "group": "F", "length_ang": 1.631, "bond_order": 0.6, "charge": -0.59, "hydrogen_bonds_accepted": 0, "angle_from_the_leaving_atom": 89}, {"atoms": "Si4–O11", "group": "O(P)", "length_ang": 1.688, "bond_order": 0.61, "charge": -0.97, "hydrogen_bonds_accepted": 0, "angle_from_the_leaving_atom": 84}, {"atoms": "Si4–O14", "group": "OH₂", "length_ang": 2.782, "bond_order": 0.08, "charge": -0.75, "hydrogen_bonds_accepted": 1, "angle_from_the_leaving_atom": 91}]}, {"point": "intermediate 3", "what": "an adduct", "molecules": "Si₂CH₁₁PNO₅F₃ + 3 H₂O", "free_energy_at_25_C_kJ_per_mol": {"ωB97M-V": -43.9, "PBE0-D3(BJ)": -33.6, "r²SCAN-D4": -42.3, "LC-ωPBE-D3(BJ)": -49.2, "ωB97M-V in C-PCM": -37.7}, "energy_without_thermal_terms_by_ωB97M-V_kJ_per_mol": -122.4, "centre": "Si4", "centre's_charge": 1.92, "centre's_neighbours": [{"atoms": "Si4–N2", "group": "NH(C)(Si), which leaves", "length_ang": 1.961, "bond_order": 0.45, "charge": -0.78, "hydrogen_bonds_accepted": 0}, {"atoms": "Si4–F5", "group": "F", "length_ang": 1.688, "bond_order": 0.52, "charge": -0.6, "hydrogen_bonds_accepted": 1, "angle_from_the_leaving_atom": 91}, {"atoms": "Si4–F6", "group": "F", "length_ang": 1.7, "bond_order": 0.51, "charge": -0.6, "hydrogen_bonds_accepted": 1, "angle_from_the_leaving_atom": 178}, {"atoms": "Si4–F7", "group": "F", "length_ang": 1.67, "bond_order": 0.54, "charge": -0.63, "hydrogen_bonds_accepted": 0, "angle_from_the_leaving_atom": 89}, {"atoms": "Si4–O13", "group": "O(P)", "length_ang": 1.758, "bond_order": 0.51, "charge": -0.98, "hydrogen_bonds_accepted": 0, "angle_from_the_leaving_atom": 87}, {"atoms": "Si4–O15", "group": "OH₂", "length_ang": 1.825, "bond_order": 0.46, "charge": -0.72, "hydrogen_bonds_accepted": 0, "angle_from_the_leaving_atom": 87}], "imaginary_modes_counted_as_real_per_cm": ["30i"]}, {"point": "saddle 4", "what": "Between the two ends of its descents, Si4–O13 breaks and H27 moves from O15 to O12.", "unstable_mode_per_cm": "58i", "that_mode_mostly_changes": ["Si4–O13"], "free_energy_at_25_C_kJ_per_mol": {"ωB97M-V": 4.4, "PBE0-D3(BJ)": 15.0, "r²SCAN-D4": 4.8, "LC-ωPBE-D3(BJ)": 5.1, "ωB97M-V in C-PCM": 7.6}, "energy_without_thermal_terms_by_ωB97M-V_kJ_per_mol": -69.6, "centre": "Si4", "centre's_charge": 1.97, "centre's_neighbours": [{"atoms": "Si4–N2", "group": "NH(C)(Si), which leaves", "length_ang": 1.958, "bond_order": 0.46, "charge": -0.78, "hydrogen_bonds_accepted": 0}, {"atoms": "Si4–F5", "group": "F", "length_ang": 1.654, "bond_order": 0.56, "charge": -0.59, "hydrogen_bonds_accepted": 0, "angle_from_the_leaving_atom": 86}, {"atoms": "Si4–F6", "group": "F", "length_ang": 1.669, "bond_order": 0.56, "charge": -0.62, "hydrogen_bonds_accepted": 0, "angle_from_the_leaving_atom": 169}, {"atoms": "Si4–F7", "group": "F", "length_ang": 1.632, "bond_order": 0.58, "charge": -0.6, "hydrogen_bonds_accepted": 0, "angle_from_the_leaving_atom": 93}, {"atoms": "Si4–O13", "group": "O(P)", "length_ang": 2.703, "bond_order": 0.1, "charge": -1.05, "hydrogen_bonds_accepted": 0, "angle_from_the_leaving_atom": 81}, {"atoms": "Si4–O15", "group": "OH", "length_ang": 1.675, "bond_order": 0.69, "charge": -0.88, "hydrogen_bonds_accepted": 1, "angle_from_the_leaving_atom": 88}]}, {"point": "intermediate 4", "what": "an adduct", "molecules": "Si₂CH₈NOF₃ + H₃PO₄ + 3 H₂O", "free_energy_at_25_C_kJ_per_mol": {"ωB97M-V": -17.6, "PBE0-D3(BJ)": -12.4, "r²SCAN-D4": -19.3, "LC-ωPBE-D3(BJ)": -18.4, "ωB97M-V in C-PCM": -11.1}, "energy_without_thermal_terms_by_ωB97M-V_kJ_per_mol": -92.6, "centre": "Si4", "centre's_charge": 2.0, "centre's_neighbours": [{"atoms": "Si4–N2", "group": "NH(C)(Si), which leaves", "length_ang": 1.971, "bond_order": 0.44, "charge": -0.8, "hydrogen_bonds_accepted": 0}, {"atoms": "Si4–F5", "group": "F", "length_ang": 1.628, "bond_order": 0.6, "charge": -0.59, "hydrogen_bonds_accepted": 0, "angle_from_the_leaving_atom": 87}, {"atoms": "Si4–F6", "group": "F", "length_ang": 1.627, "bond_order": 0.6, "charge": -0.59, "hydrogen_bonds_accepted": 0, "angle_from_the_leaving_atom": 88}, {"atoms": "Si4–F7", "group": "F", "length_ang": 1.672, "bond_order": 0.56, "charge": -0.62, "hydrogen_bonds_accepted": 0, "angle_from_the_leaving_atom": 178}, {"atoms": "Si4–O14", "group": "OH", "length_ang": 1.65, "bond_order": 0.71, "charge": -0.89, "hydrogen_bonds_accepted": 1, "angle_from_the_leaving_atom": 87}]}, {"point": "held point 1", "what": "No lower saddle was found for this part, in which Si4–N2 breaks. In its place this is the structure relaxed with N2–Si4 held apart, from which DFT falls to the bonded side when it's let go.", "force_left_on_that_bond_eV_per_ang": 0.09, "free_energy_at_25_C_kJ_per_mol": {"ωB97M-V": 3.4, "PBE0-D3(BJ)": 1.8, "r²SCAN-D4": -4.5, "LC-ωPBE-D3(BJ)": 3.7, "ωB97M-V in C-PCM": 11.4}, "energy_without_thermal_terms_by_ωB97M-V_kJ_per_mol": -52.7, "centre": "Si4", "centre's_charge": 2.12, "centre's_neighbours": [{"atoms": "Si4–N2", "group": "NH(C)(Si), which leaves", "length_ang": 3.417, "bond_order": 0, "charge": -0.86, "hydrogen_bonds_accepted": 0}, {"atoms": "Si4–F5", "group": "F", "length_ang": 1.587, "bond_order": 0.66, "charge": -0.57, "hydrogen_bonds_accepted": 0, "angle_from_the_leaving_atom": 69}, {"atoms": "Si4–F6", "group": "F", "length_ang": 1.586, "bond_order": 0.66, "charge": -0.57, "hydrogen_bonds_accepted": 0, "angle_from_the_leaving_atom": 72}, {"atoms": "Si4–F7", "group": "F", "length_ang": 1.593, "bond_order": 0.65, "charge": -0.57, "hydrogen_bonds_accepted": 0, "angle_from_the_leaving_atom": 173}, {"atoms": "Si4–O14", "group": "OH", "length_ang": 1.589, "bond_order": 0.83, "charge": -0.92, "hydrogen_bonds_accepted": 1, "angle_from_the_leaving_atom": 76}]}, {"point": "the products' complex", "molecules": "SiH₂O₂F₃⁻ + H₃PO₄ + SiCH₈N⁺ + 2 H₂O", "free_energy_at_25_C_kJ_per_mol": {"ωB97M-V": -35.7, "PBE0-D3(BJ)": -29.7, "r²SCAN-D4": -36.6, "LC-ωPBE-D3(BJ)": -39.4, "ωB97M-V in C-PCM": -23.7}, "energy_without_thermal_terms_by_ωB97M-V_kJ_per_mol": -106.8, "centre": "Si4", "centre's_charge": 1.99, "centre's_neighbours": [{"atoms": "Si4–N2", "group": "NH₂(C)(Si), which leaves", "length_ang": 3.743, "bond_order": 0, "charge": -0.62, "hydrogen_bonds_accepted": 0}, {"atoms": "Si4–F5", "group": "F", "length_ang": 1.64, "bond_order": 0.59, "charge": -0.61, "hydrogen_bonds_accepted": 0}, {"atoms": "Si4–F6", "group": "F", "length_ang": 1.693, "bond_order": 0.51, "charge": -0.65, "hydrogen_bonds_accepted": 0}, {"atoms": "Si4–F7", "group": "F", "length_ang": 1.745, "bond_order": 0.46, "charge": -0.64, "hydrogen_bonds_accepted": 1}, {"atoms": "Si4–O8", "group": "OH", "length_ang": 1.665, "bond_order": 0.72, "charge": -0.92, "hydrogen_bonds_accepted": 0}, {"atoms": "Si4–O16", "group": "OH", "length_ang": 1.665, "bond_order": 0.68, "charge": -0.89, "hydrogen_bonds_accepted": 1}]}], "barrier": {"at_25_C_kJ_per_mol": {"ωB97M-V": 48.3, "PBE0-D3(BJ)": 48.5, "r²SCAN-D4": 47.1, "LC-ωPBE-D3(BJ)": 54.2, "ωB97M-V in C-PCM": 49.1}, "range_over_the_methods_kJ_per_mol": 7.1, "that_range_as_percent_of_ωB97M-V's_barrier": 15, "by_ωB97M-V_it_runs": "from intermediate 3 to saddle 4", "its_parts_by_ωB97M-V_kJ_per_mol": {"energy_in_a_vacuum": 87.8, "the_continuum": -35.0, "zero_point_energy": -3.6, "thermal_enthalpy": -0.2, "minus_T_times_entropy": -0.8}, "the_same_rise_by_the_structures'_B3LYP-D4_kJ_per_mol": 47.7}, "rates": [{"celsius": 25, "barrier_by_ωB97M-V_kJ_per_mol": 48.3, "log10_of_the_rate_per_second_with_1_mol_per_L_of_etchant": {"ωB97M-V": 4.3, "PBE0-D3(BJ)": 4.3, "r²SCAN-D4": 4.5, "LC-ωPBE-D3(BJ)": 3.3, "ωB97M-V in C-PCM": 4.2}}, {"celsius": 80, "barrier_by_ωB97M-V_kJ_per_mol": 48.2, "log10_of_the_rate_per_second_with_1_mol_per_L_of_etchant": {"ωB97M-V": 5.7, "PBE0-D3(BJ)": 5.7, "r²SCAN-D4": 5.9, "LC-ωPBE-D3(BJ)": 4.9, "ωB97M-V in C-PCM": 4.3}}, {"celsius": 160, "barrier_by_ωB97M-V_kJ_per_mol": 62.9, "log10_of_the_rate_per_second_with_1_mol_per_L_of_etchant": {"ωB97M-V": 5.4, "PBE0-D3(BJ)": 5.4, "r²SCAN-D4": 6.0, "LC-ωPBE-D3(BJ)": 5.8, "ωB97M-V in C-PCM": 3.9}}], "another_path": {"mechanism": "associative: the centre takes a new group, and the bond breaks afterwards", "points": ["the reactants' complex", "saddle 1", "intermediate 1", "saddle 2", "intermediate 2", "saddle 3", "intermediate 3", {"point": "saddle 5", "what": "Between the two ends of its descents, H24 moves from O16 to O15.", "unstable_mode_per_cm": "544i", "that_mode_mostly_changes": ["O16–H24", "O15–H24"], "free_energy_at_25_C_kJ_per_mol": {"ωB97M-V": -36.0, "PBE0-D3(BJ)": -28.8, "r²SCAN-D4": -40.3, "LC-ωPBE-D3(BJ)": -42.2, "ωB97M-V in C-PCM": -28.5}, "energy_without_thermal_terms_by_ωB97M-V_kJ_per_mol": -110.8, "note": "By ωB97M-V, with the thermal terms, it lies under a neighbouring minimum, and so is no barrier from that side.", "centre": "Si4", "centre's_charge": 1.91, "centre's_neighbours": [{"atoms": "Si4–N2", "group": "NH(C)(Si), which leaves", "length_ang": 1.96, "bond_order": 0.45, "charge": -0.78, "hydrogen_bonds_accepted": 0}, {"atoms": "Si4–F5", "group": "F", "length_ang": 1.711, "bond_order": 0.49, "charge": -0.59, "hydrogen_bonds_accepted": 1, "angle_from_the_leaving_atom": 89}, {"atoms": "Si4–F6", "group": "F", "length_ang": 1.711, "bond_order": 0.5, "charge": -0.6, "hydrogen_bonds_accepted": 1, "angle_from_the_leaving_atom": 177}, {"atoms": "Si4–F7", "group": "F", "length_ang": 1.669, "bond_order": 0.54, "charge": -0.63, "hydrogen_bonds_accepted": 0, "angle_from_the_leaving_atom": 92}, {"atoms": "Si4–O11", "group": "O(P)", "length_ang": 1.764, "bond_order": 0.51, "charge": -0.99, "hydrogen_bonds_accepted": 0, "angle_from_the_leaving_atom": 86}, {"atoms": "Si4–O16", "group": "OH", "length_ang": 1.787, "bond_order": 0.51, "charge": -0.78, "hydrogen_bonds_accepted": 1, "angle_from_the_leaving_atom": 90}], "other_changing_bonds": [{"atoms": "O15–H24", "length_ang": 1.203, "bond_order": 0.42}, {"atoms": "O16–H24", "length_ang": 1.214, "bond_order": 0.41}]}, {"point": "intermediate 5", "what": "an adduct", "molecules": "Si₂CH₁₁PNO₅F₃ + 3 H₂O", "free_energy_at_25_C_kJ_per_mol": {"ωB97M-V": -32.7, "PBE0-D3(BJ)": -26.0, "r²SCAN-D4": -37.2, "LC-ωPBE-D3(BJ)": -38.5, "ωB97M-V in C-PCM": -26.6}, "energy_without_thermal_terms_by_ωB97M-V_kJ_per_mol": -113.0, "centre": "Si4", "centre's_charge": 1.91, "centre's_neighbours": [{"atoms": "Si4–N2", "group": "NH(C)(Si), which leaves", "length_ang": 1.976, "bond_order": 0.43, "charge": -0.77, "hydrogen_bonds_accepted": 0}, {"atoms": "Si4–F5", "group": "F", "length_ang": 1.689, "bond_order": 0.51, "charge": -0.62, "hydrogen_bonds_accepted": 0, "angle_from_the_leaving_atom": 88}, {"atoms": "Si4–F6", "group": "F", "length_ang": 1.706, "bond_order": 0.51, "charge": -0.6, "hydrogen_bonds_accepted": 1, "angle_from_the_leaving_atom": 176}, {"atoms": "Si4–F7", "group": "F", "length_ang": 1.675, "bond_order": 0.53, "charge": -0.63, "hydrogen_bonds_accepted": 0, "angle_from_the_leaving_atom": 92}, {"atoms": "Si4–O13", "group": "O(P)", "length_ang": 1.816, "bond_order": 0.46, "charge": -0.97, "hydrogen_bonds_accepted": 0, "angle_from_the_leaving_atom": 85}, {"atoms": "Si4–O15", "group": "OH", "length_ang": 1.766, "bond_order": 0.54, "charge": -0.85, "hydrogen_bonds_accepted": 2, "angle_from_the_leaving_atom": 89}]}, {"point": "saddle 6", "what": "Between the two ends of its descents, Si4–O12 breaks, H24 moves from O14 to O8 and H27 moves from O8 to O12.", "unstable_mode_per_cm": "64i", "that_mode_mostly_changes": ["Si4–O12", "O8–H27"], "free_energy_at_25_C_kJ_per_mol": {"ωB97M-V": 11.1, "PBE0-D3(BJ)": 15.3, "r²SCAN-D4": 6.1, "LC-ωPBE-D3(BJ)": 7.3, "ωB97M-V in C-PCM": 16.7}, "energy_without_thermal_terms_by_ωB97M-V_kJ_per_mol": -63.5, "centre": "Si4", "centre's_charge": 1.95, "centre's_neighbours": [{"atoms": "Si4–N2", "group": "NH(C)(Si), which leaves", "length_ang": 1.946, "bond_order": 0.47, "charge": -0.78, "hydrogen_bonds_accepted": 0}, {"atoms": "Si4–F5", "group": "F", "length_ang": 1.651, "bond_order": 0.56, "charge": -0.6, "hydrogen_bonds_accepted": 0, "angle_from_the_leaving_atom": 89}, {"atoms": "Si4–F6", "group": "F", "length_ang": 1.683, "bond_order": 0.54, "charge": -0.59, "hydrogen_bonds_accepted": 1, "angle_from_the_leaving_atom": 170}, {"atoms": "Si4–F7", "group": "F", "length_ang": 1.642, "bond_order": 0.57, "charge": -0.61, "hydrogen_bonds_accepted": 0, "angle_from_the_leaving_atom": 94}, {"atoms": "Si4–O12", "group": "OH(P)", "length_ang": 2.24, "bond_order": 0.22, "charge": -0.85, "hydrogen_bonds_accepted": 0, "angle_from_the_leaving_atom": 83}, {"atoms": "Si4–O15", "group": "OH", "length_ang": 1.715, "bond_order": 0.59, "charge": -0.85, "hydrogen_bonds_accepted": 1, "angle_from_the_leaving_atom": 86}], "other_changing_bonds": [{"atoms": "O8–H27", "length_ang": 1.386, "bond_order": 0.27}, {"atoms": "O12–H27", "length_ang": 1.086, "bond_order": 0.55}]}, "intermediate 4", "held point 1", "the products' complex"], "barrier_at_25_C_kJ_per_mol": {"ωB97M-V": 55.0, "PBE0-D3(BJ)": 48.9, "r²SCAN-D4": 48.5, "LC-ωPBE-D3(BJ)": 56.4, "ωB97M-V in C-PCM": 54.4}}, "net_reaction": {"about": "That bond's reaction with the neutral reagent, between separate molecules in the continuum with no explicit water, each at 1 mol/L but for water, which is pure. Against eight measured equilibria, ωB97M-V's net reactions are 28 kJ/mol (109%) too favourable for the four in which HF replaces a borate's OH, and 6 (47%) off on average for the rest.", "smiles": "CN([SiH3])[Si](F)(F)F + O >> CN[SiH3] + O[Si](F)(F)F", "free_energy_at_25_C_kJ_per_mol": {"ωB97M-V": -34.7, "PBE0-D3(BJ)": -34.2, "r²SCAN-D4": -38.9, "LC-ωPBE-D3(BJ)": -31.3, "CCSD(T)": -34.7, "ωB97M-V in C-PCM": -38.2}, "energy_without_thermal_terms_by_ωB97M-V_kJ_per_mol": -18.4}, "other_saddles_or_held_points": {"about": "These are the structures' own B3LYP-D4 energies, with no thermal terms, above the reactants' complex. None is on the paths above.", "list": [{"between": ["intermediate 4", "an adduct"], "is_a_saddle": true, "energy_kJ_per_mol": -20.1, "changing_bonds_ang": ["O–H 1.21", "O–H 1.20"]}, {"between": ["intermediate 3", "an adduct"], "is_a_saddle": true, "energy_kJ_per_mol": -0.5, "changing_bonds_ang": ["Si–O 3.02"]}]}, "starts_in_the_search": 8440, "series": ["SiF₃ bound to N, in which what changes is the group that leaves", "SiF₃–N(CH₃)SiH₃ with each etchant"], "structures_ang": {"the separate cluster": ["C -1.353 0.656 0.181", "N -0.019 0.011 0.010", "Si -0.064 -1.635 -0.594", "Si 1.324 0.924 0.390", "F 2.676 0.118 0.168", "F 1.345 1.439 1.900", "F 1.455 2.268 -0.460", "H -1.980 0.064 0.866", "H -1.257 1.666 0.606", "H -1.867 0.746 -0.789", "H -0.738 -1.652 -1.915", "H -0.845 -2.475 0.345", "H 1.324 -2.130 -0.708"], "the reactants' complex": ["C -1.238 -1.769 2.891", "N -1.438 -0.696 1.877", "Si -1.091 0.927 2.444", "Si -1.889 -1.151 0.334", "F -0.818 -1.973 -0.527", "F -2.472 0.019 -0.568", "F -3.087 -2.217 0.410", "O 1.706 3.431 -1.979", "O 2.249 -0.516 0.795", "P 1.622 0.306 -0.377", "O 2.601 1.532 -0.445", "O 1.827 -0.579 -1.662", "O 0.197 0.709 -0.199", "O 1.492 -2.988 1.003", "O 0.076 -0.190 -3.537", "O -0.693 2.137 -2.295", "H -0.196 -1.780 3.245", "H -1.456 -2.761 2.471", "H -1.905 -1.615 3.754", "H -1.773 1.046 3.760", "H -1.651 1.929 1.517", "H 0.354 1.143 2.680", "H 2.271 2.302 -1.026", "H -1.579 2.524 -2.234", "H 1.953 -1.485 0.875", "H 1.612 4.278 -1.516", "H 1.126 -0.459 -2.393", "H 2.176 -3.600 0.686", "H 0.753 -3.093 0.381", "H -0.340 0.657 -3.244", "H -0.639 -0.846 -3.516", "H -0.533 1.652 -1.445", "H 0.782 3.127 -2.160"], "saddle 1": ["C -1.747 -1.387 2.917", "N -0.664 -0.968 1.984", "Si 0.344 0.344 2.566", "Si -0.458 -1.848 0.560", "F 1.024 -2.290 0.113", "F -1.375 -1.599 -0.733", "F -1.035 -3.321 0.939", "O 3.690 -1.374 0.676", "O 2.854 0.634 -0.686", "P 1.386 0.624 -1.191", "O 1.194 2.101 -1.678", "O 1.358 -0.330 -2.435", "O 0.364 0.232 -0.161", "O -1.217 2.398 -2.624", "O -0.845 -0.099 -3.759", "O -2.095 1.564 -0.234", "H -2.559 -1.894 2.379", "H -2.187 -0.504 3.404", "H -1.371 -2.065 3.701", "H 0.256 0.250 4.048", "H -0.154 1.689 2.192", "H 1.763 0.188 2.192", "H 2.909 -1.953 0.728", "H -2.106 2.232 0.467", "H 3.179 -0.161 -0.126", "H 0.285 2.300 -2.084", "H 0.480 -0.314 -2.961", "H -1.707 2.231 -1.774", "H -1.542 3.237 -2.987", "H -1.118 0.801 -3.462", "H -1.542 -0.695 -3.443", "H -1.238 1.094 -0.121", "H 3.871 -1.116 1.594"], "intermediate 1": ["C -1.784 -1.416 2.841", "N -0.891 -0.733 1.877", "Si -0.187 0.793 2.362", "Si -0.634 -1.394 0.315", "F 0.599 -2.415 -0.076", "F -1.531 -0.905 -0.993", "F -1.649 -2.708 0.504", "O -0.163 3.043 -2.165", "O 3.034 0.084 -0.090", "P 1.720 0.418 -0.827", "O 1.747 1.951 -0.986", "O 1.764 -0.302 -2.204", "O 0.479 0.001 -0.041", "O 3.178 -2.175 1.059", "O -0.406 -0.304 -3.548", "O -2.338 1.850 -1.122", "H -2.822 -1.461 2.478", "H -1.788 -0.876 3.798", "H -1.449 -2.445 3.043", "H 1.295 0.789 2.439", "H -0.687 1.041 3.740", "H -0.617 1.948 1.534", "H -0.994 2.612 -1.822", "H -2.361 2.121 -0.190", "H 3.106 -0.831 0.390", "H 0.943 2.403 -1.504", "H 0.905 -0.278 -2.774", "H 3.192 -2.090 2.027", "H 2.307 -2.561 0.849", "H -0.636 0.588 -3.856", "H -1.055 -0.506 -2.849", "H -2.133 0.898 -1.092", "H -0.142 2.860 -3.118"], "saddle 2": ["C -2.490 -1.334 -0.245", "N -1.530 -0.410 0.449", "Si -2.293 0.458 1.837", "Si 0.136 -1.000 0.720", "F 0.456 -2.141 1.834", "F 0.045 -2.189 -0.462", "F 0.315 0.181 1.973", "O -1.378 1.420 -1.294", "O 3.535 0.735 0.680", "P 2.272 1.015 -0.197", "O 1.437 2.183 0.476", "O 2.634 1.386 -1.580", "O 1.381 -0.272 -0.140", "O 0.164 -1.798 -3.213", "O 0.340 0.925 -3.098", "O 2.961 0.099 3.124", "H -2.109 -1.594 -1.238", "H -3.456 -0.826 -0.366", "H -2.646 -2.257 0.333", "H -3.724 0.569 1.472", "H -1.725 1.812 1.969", "H -2.171 -0.324 3.085", "H -2.250 1.465 -1.721", "H 3.226 0.777 3.766", "H 3.357 0.491 1.656", "H 0.976 1.922 1.297", "H 1.207 1.120 -2.675", "H 0.947 -2.242 -3.572", "H 0.164 -2.015 -2.260", "H -0.683 1.214 -2.041", "H 0.322 -0.060 -3.205", "H 1.987 0.127 3.111", "H -1.406 0.563 -0.475"], "intermediate 2": ["C -3.213 0.507 0.707", "N -1.741 0.629 0.463", "Si -1.164 2.360 0.465", "Si -1.089 -0.400 -1.040", "F -2.140 0.370 -2.005", "F -0.517 -1.310 -2.329", "F -1.592 -1.745 -0.288", "O -0.106 -0.606 2.491", "O 2.313 -1.339 -0.738", "P 1.946 0.087 -0.936", "O 0.388 0.297 -0.731", "O 2.615 1.106 0.028", "O 2.320 0.686 -2.329", "O 1.094 -2.706 1.296", "O 2.166 0.855 2.515", "O 1.232 -0.515 -4.337", "H -3.767 1.057 -0.064", "H -3.505 -0.550 0.675", "H -3.464 0.918 1.694", "H -1.079 2.830 -0.930", "H -2.190 3.125 1.204", "H 0.131 2.420 1.161", "H 1.324 0.330 2.596", "H -0.497 -0.864 3.339", "H -1.257 0.179 1.271", "H 0.267 -1.440 2.097", "H 2.446 0.976 1.042", "H 0.471 -3.325 0.886", "H 1.547 -2.261 0.539", "H 1.948 0.199 -3.146", "H 2.847 0.321 2.953", "H 0.505 -0.948 -3.848", "H 1.764 -1.241 -4.702"], "saddle 3": ["C -3.188 0.412 0.727", "N -1.708 0.489 0.504", "Si -1.106 2.221 0.497", "Si -1.034 -0.544 -0.992", "F -1.864 0.334 -2.076", "F -0.315 -1.543 -2.124", "F -2.025 -1.760 -0.548", "O -0.030 -0.496 2.714", "O 2.476 -1.196 -0.670", "P 1.975 0.184 -0.913", "O 0.415 0.268 -0.686", "O 2.579 1.283 0.012", "O 2.280 0.768 -2.331", "O 0.387 -2.216 0.718", "O 2.303 0.883 2.522", "O 1.232 -0.615 -4.251", "H -3.713 0.850 -0.132", "H -3.488 -0.635 0.839", "H -3.458 0.966 1.635", "H -1.014 2.706 -0.890", "H -2.142 2.985 1.228", "H 0.170 2.290 1.221", "H 1.461 0.374 2.663", "H -0.331 -0.841 3.568", "H -1.257 0.075 1.345", "H 0.150 -1.284 2.143", "H 2.483 1.111 1.024", "H 0.151 -3.144 0.581", "H 1.252 -2.071 0.266", "H 1.926 0.226 -3.118", "H 3.009 0.316 2.870", "H 0.597 -1.124 -3.711", "H 1.829 -1.276 -4.637"], "intermediate 3": ["C -1.215 -1.060 2.488", "N -1.136 -0.132 1.313", "Si -0.478 1.486 1.837", "Si -0.351 -0.896 -0.313", "F 0.551 -1.993 0.597", "F 0.301 -1.501 -1.761", "F -1.658 -1.931 -0.407", "O -0.212 2.356 -2.394", "O 3.305 0.723 0.476", "P 2.309 0.684 -0.732", "O 2.338 1.973 -1.470", "O 2.779 -0.551 -1.618", "O 0.909 0.324 -0.184", "O 2.812 -1.303 2.034", "O -1.334 0.334 -1.235", "O -3.294 -0.421 -2.790", "H -1.625 -2.024 2.166", "H -1.868 -0.629 3.260", "H -0.214 -1.216 2.905", "H -1.401 1.916 2.915", "H -0.540 2.447 0.725", "H 0.868 1.283 2.395", "H -0.576 3.182 -2.041", "H -2.108 0.042 1.028", "H 3.199 -0.066 1.111", "H 0.734 2.339 -2.101", "H 2.017 -1.089 -1.932", "H 1.999 -1.647 1.607", "H 3.459 -2.022 1.968", "H -0.881 1.134 -1.678", "H -2.081 0.006 -1.830", "H -3.586 -1.331 -2.618", "H -3.020 -0.422 -3.722"], "saddle 4": ["C -2.621 0.868 0.606", "N -1.238 0.729 1.168", "Si -1.069 1.670 2.722", "Si -0.576 -1.112 1.254", "F 0.352 -0.580 2.517", "F 0.270 -2.550 1.278", "F -1.910 -1.648 2.025", "O 0.132 3.322 0.067", "O 2.886 0.000 -2.049", "P 1.728 0.600 -1.188", "O 2.042 2.136 -1.285", "O 0.369 0.387 -1.972", "O 1.616 0.065 0.196", "O 2.839 -2.568 -2.157", "O -0.876 -1.241 -0.388", "O 0.208 -3.355 -1.744", "H -2.695 0.311 -0.333", "H -2.844 1.927 0.421", "H -3.349 0.465 1.322", "H -1.632 0.853 3.813", "H -1.892 2.884 2.537", "H 0.341 2.037 2.931", "H -0.547 3.738 -0.489", "H -0.611 1.220 0.517", "H 2.887 -1.026 -2.089", "H 1.356 2.687 -0.790", "H -0.242 -0.219 -1.443", "H 1.914 -2.877 -1.993", "H 3.369 -2.957 -1.443", "H -0.236 -3.490 -2.598", "H -0.539 -2.075 -0.800", "H 0.155 -4.216 -1.298", "H 0.412 4.016 0.685"], "intermediate 4": ["C -3.231 0.407 0.042", "N -1.778 0.754 -0.087", "Si -1.472 1.821 -1.528", "Si -0.978 1.419 1.588", "F -1.330 -0.029 2.244", "F -2.159 2.537 1.638", "F -0.340 1.965 3.034", "O 1.116 -2.947 -2.309", "O 1.321 -1.594 1.132", "P 2.494 -1.006 0.265", "O 3.051 -2.123 -0.688", "O 1.841 0.029 -0.732", "O 3.560 -0.459 1.139", "O 0.408 1.686 0.733", "O 2.748 2.122 1.912", "O -0.722 -1.996 -0.442", "H -3.389 -0.181 0.954", "H -3.831 1.324 0.099", "H -3.554 -0.183 -0.826", "H -2.544 1.520 -2.502", "H -0.153 1.487 -2.091", "H -1.556 3.226 -1.089", "H -0.226 -2.372 -1.205", "H 1.095 -3.898 -2.507", "H 0.479 -1.798 0.607", "H 2.372 -2.487 -1.336", "H 1.137 -2.507 -3.175", "H 1.216 1.968 1.254", "H 1.249 0.693 -0.272", "H 2.722 2.198 2.879", "H 3.128 1.230 1.734", "H -1.383 -2.662 -0.198", "H -1.293 -0.145 -0.267"], "held point 1": ["C -3.095 0.189 -0.577", "N -1.781 0.755 -0.868", "Si -1.571 2.246 -1.701", "Si -0.645 1.369 2.295", "F -1.174 -0.121 2.163", "F -1.881 2.328 2.036", "F -0.276 1.551 3.834", "O 0.823 -3.027 -2.306", "O 1.629 -1.786 1.014", "P 2.456 -0.945 -0.029", "O 2.844 -1.846 -1.243", "O 1.460 0.112 -0.655", "O 3.648 -0.358 0.632", "O 0.600 1.692 1.363", "O 2.986 1.802 2.145", "O -0.628 -2.764 0.047", "H -3.036 -0.518 0.266", "H -3.791 0.991 -0.281", "H -3.546 -0.343 -1.436", "H -2.302 3.313 -0.970", "H -2.090 2.265 -3.103", "H -0.121 2.548 -1.748", "H -1.375 -2.146 0.106", "H 0.172 -2.961 -1.569", "H 0.754 -2.158 0.685", "H 2.061 -2.315 -1.714", "H 0.439 -2.518 -3.037", "H 1.572 1.808 1.731", "H 1.067 0.733 0.014", "H 3.452 2.597 1.840", "H 3.353 1.050 1.612", "H -0.941 -3.588 0.456", "H -1.061 0.047 -1.004"], "the products' complex": ["C -2.623 -1.363 0.408", "N -1.148 -1.272 0.189", "Si -0.114 -2.492 1.087", "Si 1.347 -0.952 -2.582", "F 1.047 -0.511 -4.133", "F 2.928 -0.354 -2.697", "F -0.289 -1.549 -2.481", "O 1.945 -2.479 -2.294", "O 0.251 0.835 1.762", "P -0.705 2.021 2.181", "O 0.042 2.916 3.259", "O -0.837 2.959 0.937", "O -1.952 1.488 2.761", "O -1.181 1.775 -1.289", "O 2.466 1.470 0.479", "O 0.939 0.130 -1.383", "H -2.977 -2.345 0.070", "H -3.114 -0.571 -0.171", "H -2.840 -1.232 1.475", "H 1.282 -2.098 0.840", "H -0.458 -3.800 0.498", "H -0.513 -2.382 2.501", "H 1.265 -3.162 -2.202", "H -0.990 2.493 0.025", "H -0.810 -0.338 0.471", "H 0.842 3.375 2.947", "H -1.145 2.385 -2.041", "H 1.109 1.096 1.303", "H -0.404 1.163 -1.398", "H 2.638 2.422 0.393", "H 3.282 1.090 0.842", "H -0.941 -1.333 -0.829", "H 1.658 0.615 -0.930"], "saddle 5": ["C -2.844 0.487 0.092", "N -1.436 0.107 0.425", "Si -1.336 -0.521 2.125", "Si -0.493 -0.966 -0.918", "F -0.419 -2.246 0.215", "F 0.400 -1.910 -2.031", "F -1.933 -1.544 -1.535", "O -0.343 2.853 0.869", "O 2.858 -1.083 -1.708", "P 2.492 -0.123 -0.494", "O 0.982 -0.276 -0.241", "O 2.926 1.275 -0.762", "O 3.235 -0.689 0.770", "O 1.996 -2.887 1.467", "O 0.642 2.471 -1.578", "O -0.533 0.415 -2.052", "H -3.491 -0.398 0.128", "H -3.209 1.234 0.811", "H -2.882 0.918 -0.915", "H 0.067 -0.771 2.490", "H -2.197 -1.713 2.235", "H -1.887 0.567 2.966", "H 0.355 2.970 1.533", "H 0.034 1.469 -1.849", "H -0.915 0.999 0.452", "H -1.000 3.540 1.062", "H 0.264 2.755 -0.699", "H 1.128 -2.750 1.033", "H 2.365 -3.683 1.055", "H 2.840 -1.571 1.081", "H 2.066 -1.578 -2.028", "H 1.563 2.159 -1.355", "H -1.297 0.490 -2.642"], "intermediate 5": ["C -2.677 -0.067 1.162", "N -1.194 0.120 1.175", "Si -0.644 0.769 2.781", "Si -0.130 -1.400 0.495", "F 0.519 -1.562 2.046", "F 0.892 -2.639 -0.081", "F -1.353 -2.489 0.848", "O -0.219 3.011 -0.828", "O 3.420 -0.089 -0.991", "P 1.939 0.357 -1.034", "O 2.007 1.895 -1.063", "O 1.266 -0.201 -2.332", "O 1.144 -0.149 0.162", "O 3.596 -2.565 -0.407", "O -0.779 -1.099 -1.120", "O -1.915 1.291 -2.000", "H -2.990 -0.443 0.182", "H -3.179 0.892 1.356", "H -2.966 -0.791 1.933", "H -1.039 -0.192 3.826", "H -1.405 2.029 2.959", "H 0.797 1.063 2.752", "H -0.879 2.427 -1.299", "H -0.995 0.864 0.496", "H 3.561 -1.089 -0.762", "H 1.080 2.399 -0.984", "H 0.379 -0.643 -2.075", "H 2.652 -2.745 -0.201", "H 4.077 -2.720 0.422", "H -1.568 0.408 -1.732", "H -1.306 -1.835 -1.462", "H -1.824 1.315 -2.964", "H -0.269 3.879 -1.259"], "saddle 6": ["C -2.211 -1.097 2.004", "N -0.779 -0.853 1.622", "Si 0.355 -1.678 2.805", "Si -0.338 1.013 1.290", "F -1.772 1.191 0.491", "F 0.152 2.526 0.742", "F -0.855 1.512 2.766", "O -1.745 0.264 -2.262", "O 1.376 -1.489 -2.261", "P 1.536 -0.257 -1.454", "O 2.541 -0.422 -0.265", "O 0.199 0.228 -0.738", "O 2.019 0.922 -2.366", "O -0.882 -1.754 -3.786", "O 1.274 0.595 1.700", "O 2.053 3.190 -1.125", "H -2.872 -0.685 1.236", "H -2.420 -0.606 2.963", "H -2.391 -2.176 2.102", "H -0.361 -2.921 3.176", "H 0.508 -0.828 3.996", "H 1.614 -2.028 2.130", "H -2.554 0.018 -1.785", "H -1.555 -0.482 -2.900", "H 1.729 3.926 -1.667", "H -0.639 -1.317 0.715", "H -0.672 0.264 -1.386", "H 2.171 -0.034 0.600", "H -0.696 -1.519 -4.708", "H -0.008 -1.722 -3.326", "H 1.802 1.333 2.044", "H 1.365 3.050 -0.441", "H 2.057 1.837 -1.914"]}, "run_times": ["search by a learned potential (OrbMol-v2) plus a model of solvation (33 atoms): 836 s on 32 vCPUs (Intel Xeon).", "convergence of saddles, with the descents to their ends, by B3LYP-D4 in C-PCM water, in PySCF, 9 runs (33 atoms): 333 to 1,914 s each on 16 vCPUs (AMD EPYC, Intel Xeon).", "relaxation of the lowest candidates by B3LYP-D4 in C-PCM water, in PySCF, 9 runs (33 atoms): 176 to 855 s each on 16 vCPUs (AMD EPYC).", "vibrations by B3LYP-D4 in C-PCM water, in PySCF, 16 runs (33 atoms): 858 to 2,010 s each on 32 vCPUs (AMD EPYC, Intel Xeon).", "def2-TZVPD single points in PySCF, in four functionals in SMD water, and in ωB97M-V also in C-PCM and a vacuum, 18 runs (33 atoms): 1,095 to 1,431 s each on 8 vCPUs (AMD EPYC, Intel Xeon).", "search by a learned potential (OrbMol-v2) plus a model of solvation, 2 runs (13 to 20 atoms): 49 to 636 s each on 16 vCPUs (AMD EPYC, Intel Xeon).", "relaxation of the lowest candidates by B3LYP-D4 in C-PCM water, in PySCF, 4 runs (3 to 13 atoms): 16 to 237 s each on 4 vCPUs (AMD EPYC, Intel Xeon).", "vibrations by B3LYP-D4 in C-PCM water, in PySCF, 2 runs (13 to 20 atoms): 160 to 343 s each on 16 vCPUs (AMD EPYC).", "relaxation of the lowest candidates by B3LYP-D4 in C-PCM water, in PySCF (20 atoms): 182 s on 8 vCPUs (AMD EPYC).", "search by a learned potential (OrbMol-v2) plus a model of solvation, 3 runs (3 to 10 atoms): 10 to 93 s each on 4 vCPUs (AMD EPYC).", "vibrations by B3LYP-D4 in C-PCM water, in PySCF, 3 runs (3 to 10 atoms): 7 to 92 s each on 4 vCPUs (AMD EPYC).", "def2-TZVPD single points in PySCF, in four functionals in SMD water, and in ωB97M-V also in C-PCM and a vacuum, 5 runs (3 to 20 atoms): 18 to 464 s each on 4 vCPUs (AMD EPYC, Intel Xeon)."]}